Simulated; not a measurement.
{"formula": "Ni3CdN", "space_group": "Pm-3m", "property": "surface energy and work function", "of": {"face": "(1 0 0)", "terminations": ["NiCd, with Ni2N at 1.91 Å beneath it as cut", "Ni2N, with NiCd at 1.91 Å beneath it as cut"]}, "method": {"name": "r²SCAN on a slab", "program": "dft", "known_error": "In our r²SCAN tests, work functions were 0.2 eV too low on average and up to 0.7 (37 faces of 16 crystals), and five elements' mean surface energies within 21% of measurement; compounds' are untested."}, "notes": ["The slab has no spin, so any moment that Ni would take up at the face is left out.", "The surface stress is rough: in our test on one face of a metal, it went from 0.8 to 1.9 N/m with the mesh and the thickness.", "The cut breaks 27.5 Ni–Cd (2.70 Å), 27.5 Ni–Ni (2.70 Å) and 6.9 Ni–N (1.91 Å) bonds per nm², for the two new faces together.", "The slab's two sides differ, so its energy and stress are their means, and any pair of numbers is in the order of the terminations.", "The slab is bare and stoichiometric. A learned potential (PET-OMat) chose its cut and starting positions, from which r²SCAN relaxed it, with its middle held. A reconstruction may have been missed, and no other thickness was tried."], "structure": {"cell": {"a": 3.817}, "sites": [["Ni", "3c", 0, 0.5, 0.5], ["Cd", "1a", 0, 0, 0], ["N", "1b", 0.5, 0.5, 0.5]], "relaxed_in": "r²SCAN", "starting_structure": "a measured one from the Crystallography Open Database", "slab": {"atoms": 20, "thickness_A": 15.3, "surface_cell": {"a": 3.82, "b": 3.82, "gamma": 90.0}}}, "values": {"mean_surface_energy_J_per_m2": 1.47, "work_function_eV": [4.42, 4.95], "mean_tensile_surface_stress_averaged_over_directions_N_per_m": 4.2, "outer_atoms_move_out_from_slab_middle_A": [{"Ni": -0.12, "Cd": 0.2}, {"Ni": -0.04, "N": 0.01}]}, "ground_state": {"method": "r²SCAN", "program": "dft", "energy_above_hull_meV_per_atom": 0, "magnetic_order": "none"}, "run_times": {"this_property": ["The learned potential PET-OMat, first guess at the structure, which DFT may not use (5 atoms): 9 s on 4 vCPUs (AMD EPYC).", "The learned potential PET-OMat, screening and relaxations of candidate slabs, 3 runs (at most 112 atoms): from 36 s (1 face) to 2.0 min (7 faces) on 16 vCPUs, summing to 3.9 min.", "r²SCAN relaxation in a fixed cell (20 atoms, 100 k-points, cell with vacuum, 5 steps): 2.8 min on 4 vCPUs (AMD EPYC 7R43).", "r²SCAN single point, 3 runs: from 22 s (5 atoms, 3,825 k-points) to 2.2 min (20 atoms, 225 k-points, cell with vacuum) on 4 vCPUs (Intel Xeon), summing to 4.5 min.", "r²SCAN relaxation in a fixed cell, 4 runs (cell with vacuum): from 26 s (30 atoms, 49 k-points, 5 steps) to 2.1 min (60 atoms, 28 k-points, 8 steps) on 16 vCPUs (AMD EPYC), summing to 4.5 min.", "r²SCAN single point, 5 runs: from 28 s (30 atoms, 121 k-points, cell with vacuum) to 2.2 min (60 atoms, 88 k-points, cell with vacuum) on 16 vCPUs (AMD EPYC), summing to 5.4 min.", "r²SCAN single point, 2 runs (5 atoms): 47 s (3,630 k-points) and 50 s (4,125 k-points) on 4 vCPUs (AMD EPYC).", "Together these used 4.3 vCPU-hours.", "These runs were for 5 cuts of its faces together."]}}